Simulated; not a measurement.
{"formula": "Ag3NSeO3", "space_group": "R3c", "property": "point defect", "of": {"defect": "Ni on Ag's site"}, "method": {"name": "HSE06 supercell at one k-point, with the atoms held where r²SCAN left them after a search in PBEsol, and corrected for its size", "program": "VASP 6.6.1, with our DFT code for the band gap and the permittivities, and pydefect 0.10.1 for the correction", "known_error": "Twelve levels of V to Ni in five semiconductors, none an oxide or halide, lay 0.2 eV too near the valence band on average and up to 0.75."}, "notes": ["Charges from +3 to −1 were calculated, in a supercell of 64 atoms whose images lie 10.5 Å apart. There, at one mean-value k-point, away from Γ, VASP relaxed 30 defect structures with PBEsol, and then, with r²SCAN, the best at each charge that the defect held. A relaxation stops, often at its first step in the second functional, once it is predicted to gain under 4 meV more in the first or 8 meV in the second, and that gain is counted. One that runs out of steps may have up to 50 meV left. The size correction (after Kumagai and Oba) uses a static permittivity of 8.1 to 10.6 by axis.", "Only the nearest neighbours are listed, so longer bonds may be left out.", "The remaining notes are on the crystal's structure and ground state.", "r²SCAN puts Cu's and Ag's filled d levels too high, so such a compound's gap is typically 0.8 to 1.5 eV too narrow, and can close."], "caution": "Some of these results are doubtful; see the notes after them.", "values": {"host_band_gap_eV": 1.85, "stable_charges": [1, 0], "transition_levels": [{"charges": "+1/0", "above_valence_band_eV": 1.42, "below_conduction_band_eV": 0.43}]}, "structure": {"cell": {"a": 8.462, "c": 11.555}, "sites": [["Ag", "18b", 0.0609, 0.2614, 0], ["N", "6a", 0, 0, 0.068], ["Se", "6a", 0, 0, 0.2174], ["O", "18b", 0.0733, 0.2086, 0.2726]], "relaxed_in": "r²SCAN", "starting_structure": "a measured one from the Crystallography Open Database"}, "ground_state": {"method": "r²SCAN", "program": "our DFT code", "energy_above_hull_meV_per_atom": 327, "magnetic_order": "none"}, "notes_on_the_results": {"notes": ["VASP then ran HSE06 on three of the defect's structures and on the perfect cell, with the atoms held. Those are the states that were stable in r²SCAN or might become so, with any other spin that lay lowest in PBEsol but that neither of the two could hold, and the hybrid hasn't tested any other charge. The valence-band top is the perfect cell's highest level, moved by r²SCAN's step from its k-point to the true top, and the gap of 1.9 eV is HSE06's by our DFT code.", "As the Fermi level rises through the gap, the defect's charge goes from +1 to 0. (+1/0) lies 1.42 eV above the valence-band top and 0.43 eV below the conduction-band bottom. No negative state was found to be stable in the gap.", "Counting from the valence-band top, the study from r²SCAN's energies, in the same gap, has (+1/0) at 1.37 eV.", "At a charge of +1, with two unpaired electrons and 87% of the atoms' spin on one Ni, it has 1 N at 1.92 Å and 3 O at 1.93 to 2.34 Å, where Ag had 1 N at 2.15 Å and 1 O at 2.18 Å, and lies 0.6 Å off the site. At a charge of 0, with one unpaired electron and 92% of the atoms' spin on one Ni, it has 1 N at 1.92 Å and 2 O at 1.94 to 2.03 Å, where Ag had 1 N at 2.15 Å and 1 O at 2.18 Å, and lies 0.5 Å off the site.", "At a charge of 0, HSE06 leaves a force of 0.9 eV/Å, net of any in the perfect cell, on an atom, so that state might gain up to some tenths of an eV by relaxing.", "At a charge of 0 and −1 at least one starting structure didn't settle, or rearranged the whole cell, and is left out. Where Ni has a partly filled d or f shell, its levels are less sure, since its structures and spins come from semilocal functionals, and a hybrid too can misplace such a shell."]}, "run_times": {"this_property": ["Our DFT code, r²SCAN single point (16 atoms, 50 k-points): 12 s on 4 vCPUs (AMD EPYC).", "Our DFT code, HSE06 single point (16 atoms, 80 k-points): 56 s on 16 vCPUs (AMD EPYC).", "Our DFT code, r²SCAN single point with band energies (16 atoms, 108 k-points, bands at 4 k-points): 10 s on 4 vCPUs (AMD EPYC).", "Our DFT code, r²SCAN DFPT Γ-point phonons, permittivity and Born charges with their ground state (16 atoms, 108 k-points, further k-points of its own for the field's response): 1.9 min on 16 vCPUs (AMD EPYC).", "pydefect, finite-size charge corrections, 31 runs: 2 to 4 s each on 4 vCPUs, summing to 76 s.", "Its runs, timed or not, include those on the perfect crystal, and the semilocal search for the defect's structures."]}}